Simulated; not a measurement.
{"formula": "Zn2TaMoO6", "space_group": "P2_1/m", "property": "infrared spectrum", "method": {"name": "r²SCAN+U (U = 2.7 eV on Mo), from the harmonic vibrations at Γ and the Born charges, with those charges from Berry phases, and with the electronic permittivity in HSE06", "program": "dft", "known_error": "In our tests of r²SCAN on 200 measured infrared and Raman lines of 41 crystals, half of the frequencies were within 1.6% and nine in ten within 7%, soft ones worst, but no intensity was compared with a measurement; none of those tests was on a magnet."}, "notes": ["By symmetry, the optical modes are 14Ag + 10Bg, seen in Raman spectra alone; and 15Au + 18Bu, seen in infrared spectra alone.", "Only a few kinds of bond are examined in naming a mode's motion, so it may also stretch others.", "The lines are at their harmonic, transverse frequencies. Stability away from Γ wasn't calculated. Intensities are areas, averaged over directions and for a mole of the formula as it's written. A relative one has the largest as 100, and is null where symmetry forbids the line. Brackets give the direction of the field that is absorbed. Only the main shares of the kinetic energy are given.", "The values leave out spin–orbit coupling.", "The remaining notes are on the crystal's structure and ground state.", "The gap in r²SCAN+U may be too narrow, but a U on Mo or W can also open a gap in a crystal that is really a metal.", "r²SCAN+U can choose the wrong magnetic order, or give one to a crystal that really has none."], "caution": "Some of these results are doubtful; see the notes after them.", "structure": {"cell": {"a": 5.316, "b": 7.727, "c": 5.324, "beta": 91.67}, "sites": [["Zn", "2e", 0.0327, 0.25, 0.5042], ["Zn", "2e", 0.5189, 0.25, 0.9796], ["Ta", "2a", 0, 0, 0], ["Mo", "2d", 0.5, 0, 0.5], ["O", "2e", 0.3969, 0.25, 0.623], ["O", "2e", 0.9207, 0.25, 0.8768], ["O", "4f", 0.1619, 0.5666, 0.6851], ["O", "4f", 0.3217, 0.0686, 0.1531]], "relaxed_in": "r²SCAN+U (U = 2.7 eV on Mo)", "starting_structure": "a calculated one from the Alexandria database"}, "values": {"infrared_active_lines": 33, "strongest_line_cm-1": 593, "its_intensity_km_per_mol": 1094, "total_intensity_km_per_mol": 10489, "highest_polar_longitudinal_frequency_cm-1": 746, "lines": [{"frequency_cm-1": 42, "symmetry": "Au (∥ b)", "relative_intensity": 55, "raman_active": false, "kinetic_energy": "Ta 56%, O 26%, Mo 18%"}, {"frequency_cm-1": 66, "symmetry": "Au (∥ b)", "relative_intensity": 3, "raman_active": false, "kinetic_energy": "Ta 40%, O 28%, Zn 19%"}, {"frequency_cm-1": 76, "symmetry": "Bu (⊥ b)", "relative_intensity": 5, "raman_active": false, "kinetic_energy": "Zn 59%, Ta 19%"}, {"frequency_cm-1": 106, "symmetry": "Bu (⊥ b)", "relative_intensity": 15, "raman_active": false, "kinetic_energy": "Zn 67%"}, {"frequency_cm-1": 106, "symmetry": "Au (∥ b)", "relative_intensity": 2, "raman_active": false, "kinetic_energy": "Ta 46%, Mo 21%, O 18%"}, {"frequency_cm-1": 119, "symmetry": "Ag", "relative_intensity": null, "raman_active": true, "kinetic_energy": "Zn 95%"}, {"frequency_cm-1": 128, "symmetry": "Au (∥ b)", "relative_intensity": 0, "raman_active": false, "kinetic_energy": "Zn 69%"}, {"frequency_cm-1": 131, "symmetry": "Bg", "relative_intensity": null, "raman_active": true, "kinetic_energy": "Zn 87%"}, {"frequency_cm-1": 143, "symmetry": "Ag", "relative_intensity": null, "raman_active": true, "kinetic_energy": "Zn 96%"}, {"frequency_cm-1": 147, "symmetry": "Au (∥ b)", "relative_intensity": 18, "raman_active": false, "kinetic_energy": "Zn 41%, Ta 23%, Mo 22%"}, {"frequency_cm-1": 153, "symmetry": "Bu (⊥ b)", "relative_intensity": 8, "raman_active": false, "kinetic_energy": "Zn 56%, Ta 28%"}, {"frequency_cm-1": 162, "symmetry": "Bu (⊥ b)", "relative_intensity": 9, "raman_active": false, "kinetic_energy": "Zn 48%, Ta 26%"}, {"frequency_cm-1": 164, "symmetry": "Ag", "relative_intensity": null, "raman_active": true, "kinetic_energy": "Zn 90%"}, {"frequency_cm-1": 166, "symmetry": "Bg", "relative_intensity": null, "raman_active": true, "kinetic_energy": "Zn 88%"}, {"frequency_cm-1": 192, "symmetry": "Bu (⊥ b)", "relative_intensity": 5, "raman_active": false, "kinetic_energy": "Ta 62%, Zn 19%, O 16%"}, {"frequency_cm-1": 197, "symmetry": "Ag", "relative_intensity": null, "raman_active": true, "kinetic_energy": "Zn 88%"}, {"frequency_cm-1": 205, "symmetry": "Au (∥ b)", "relative_intensity": 29, "raman_active": false, "kinetic_energy": "O 40%, Mo 32%, Ta 24%"}, {"frequency_cm-1": 216, "symmetry": "Au (∥ b)", "relative_intensity": 5, "raman_active": false, "kinetic_energy": "O 82%"}, {"frequency_cm-1": 226, "symmetry": "Bu (⊥ b)", "relative_intensity": 17, "raman_active": false, "kinetic_energy": "Mo 70%, O 21%"}, {"frequency_cm-1": 249, "symmetry": "Au (∥ b)", "relative_intensity": 4, "raman_active": false, "kinetic_energy": "Mo 60%, Ta 28%"}, {"frequency_cm-1": 252, "symmetry": "Bu (⊥ b)", "relative_intensity": 3, "raman_active": false, "kinetic_energy": "O 70%, Ta 18%"}, {"frequency_cm-1": 255, "symmetry": "Au (∥ b)", "relative_intensity": 2, "raman_active": false, "kinetic_energy": "Mo 53%, O 21%, Ta 15%"}, {"frequency_cm-1": 269, "symmetry": "Bu (⊥ b)", "relative_intensity": 29, "raman_active": false, "kinetic_energy": "O 48%, Mo 33%"}, {"frequency_cm-1": 273, "symmetry": "Ag", "relative_intensity": null, "raman_active": true, "kinetic_energy": "O 94%", "motion": "stretches Zn–O"}, {"frequency_cm-1": 282, "symmetry": "Bg", "relative_intensity": null, "raman_active": true, "kinetic_energy": "O 92%"}, {"frequency_cm-1": 282, "symmetry": "Bu (⊥ b)", "relative_intensity": 41, "raman_active": false, "kinetic_energy": "O 48%, Mo 20%, Zn 20%"}, {"frequency_cm-1": 296, "symmetry": "Bu (⊥ b)", "relative_intensity": 16, "raman_active": false, "kinetic_energy": "Mo 44%, Zn 33%, O 15%"}, {"frequency_cm-1": 300, "symmetry": "Ag", "relative_intensity": null, "raman_active": true, "kinetic_energy": "O 93%"}, {"frequency_cm-1": 305, "symmetry": "Bg", "relative_intensity": null, "raman_active": true, "kinetic_energy": "O 91%"}, {"frequency_cm-1": 334, "symmetry": "Bu (⊥ b)", "relative_intensity": 87, "raman_active": false, "kinetic_energy": "O 58%, Ta 21%"}, {"frequency_cm-1": 353, "symmetry": "Ag", "relative_intensity": null, "raman_active": true, "kinetic_energy": "O 96%"}, {"frequency_cm-1": 355, "symmetry": "Au (∥ b)", "relative_intensity": 95, "raman_active": false, "kinetic_energy": "O 71%, Mo 19%"}, {"frequency_cm-1": 376, "symmetry": "Au (∥ b)", "relative_intensity": 19, "raman_active": false, "kinetic_energy": "O 86%", "motion": "stretches Zn–O"}, {"frequency_cm-1": 385, "symmetry": "Bu (⊥ b)", "relative_intensity": 94, "raman_active": false, "kinetic_energy": "O 90%"}, {"frequency_cm-1": 395, "symmetry": "Ag", "relative_intensity": null, "raman_active": true, "kinetic_energy": "O 96%"}, {"frequency_cm-1": 417, "symmetry": "Bg", "relative_intensity": null, "raman_active": true, "kinetic_energy": "O 94%", "motion": "stretches Zn–O"}, {"frequency_cm-1": 431, "symmetry": "Bu (⊥ b)", "relative_intensity": 36, "raman_active": false, "kinetic_energy": "O 87%"}, {"frequency_cm-1": 443, "symmetry": "Bu (⊥ b)", "relative_intensity": 62, "raman_active": false, "kinetic_energy": "O 86%", "motion": "stretches Zn–O"}, {"frequency_cm-1": 457, "symmetry": "Ag", "relative_intensity": null, "raman_active": true, "kinetic_energy": "O 99%", "motion": "stretches Zn–O"}, {"frequency_cm-1": 478, "symmetry": "Ag", "relative_intensity": null, "raman_active": true, "kinetic_energy": "O 96%", "motion": "stretches Zn–O"}, {"frequency_cm-1": 486, "symmetry": "Au (∥ b)", "relative_intensity": 2, "raman_active": false, "kinetic_energy": "O 95%", "motion": "stretches Ta–O"}, {"frequency_cm-1": 489, "symmetry": "Au (∥ b)", "relative_intensity": 0, "raman_active": false, "kinetic_energy": "O 96%", "motion": "stretches Ta–O"}, {"frequency_cm-1": 493, "symmetry": "Bg", "relative_intensity": null, "raman_active": true, "kinetic_energy": "O 99%", "motion": "stretches Zn–O"}, {"frequency_cm-1": 493, "symmetry": "Ag", "relative_intensity": null, "raman_active": true, "kinetic_energy": "O 97%", "motion": "stretches Zn–O"}, {"frequency_cm-1": 500, "symmetry": "Bu (⊥ b)", "relative_intensity": 4, "raman_active": false, "kinetic_energy": "O 97%", "motion": "stretches Zn–O"}, {"frequency_cm-1": 508, "symmetry": "Bu (⊥ b)", "relative_intensity": 69, "raman_active": false, "kinetic_energy": "O 92%"}, {"frequency_cm-1": 522, "symmetry": "Au (∥ b)", "relative_intensity": 63, "raman_active": false, "kinetic_energy": "O 92%"}, {"frequency_cm-1": 542, "symmetry": "Ag", "relative_intensity": null, "raman_active": true, "kinetic_energy": "O 99%", "motion": "stretches Zn–O"}, {"frequency_cm-1": 545, "symmetry": "Au (∥ b)", "relative_intensity": 1, "raman_active": false, "kinetic_energy": "O 96%", "motion": "stretches Ta–O"}, {"frequency_cm-1": 547, "symmetry": "Bu (⊥ b)", "relative_intensity": 60, "raman_active": false, "kinetic_energy": "O 95%", "motion": "stretches Ta–O and Zn–O"}, {"frequency_cm-1": 576, "symmetry": "Bg", "relative_intensity": null, "raman_active": true, "kinetic_energy": "O 100%", "motion": "stretches Ta–O"}, {"frequency_cm-1": 593, "symmetry": "Bu (⊥ b)", "relative_intensity": 100, "raman_active": false, "kinetic_energy": "O 95%", "motion": "stretches Ta–O"}, {"frequency_cm-1": 622, "symmetry": "Bg", "relative_intensity": null, "raman_active": true, "kinetic_energy": "O 100%", "motion": "stretches Ta–O"}, {"frequency_cm-1": 641, "symmetry": "Ag", "relative_intensity": null, "raman_active": true, "kinetic_energy": "O 100%", "motion": "stretches Ta–O"}, {"frequency_cm-1": 658, "symmetry": "Bg", "relative_intensity": null, "raman_active": true, "kinetic_energy": "O 99%", "motion": "stretches Ta–O"}, {"frequency_cm-1": 775, "symmetry": "Ag", "relative_intensity": null, "raman_active": true, "kinetic_energy": "O 100%", "motion": "stretches Ta–O"}, {"frequency_cm-1": 782, "symmetry": "Bg", "relative_intensity": null, "raman_active": true, "kinetic_energy": "O 100%", "motion": "stretches Ta–O"}]}, "ground_state": {"method": "r²SCAN+U", "program": "dft", "energy_above_hull_meV_per_atom": 84, "magnetic_order": "antiferromagnetic"}, "notes_on_the_results": {"notes": ["Those differ slightly, which adds to the error of any difference between the runs, and can by itself fail a check.", "The field's k-mesh was a little too coarse. So HSE06's response is corrected by half of the change that PBEsol+U shows from that mesh to a converged one, since HSE06's electronic permittivity changed by about that share in our tests. Uncorrected, the mean electronic permittivity is 5.18. In our tests HSE06's electronic permittivity was 5% below the measured one in MnO, and 7 to 25% below PBEsol+U's in four oxides.", "The second strongest line, at 355 cm⁻¹, is 95% as strong as the strongest, so a small error could make them change places.", "The Born charges, as means over directions and each element's atoms, are 2.42 for Zn, 7.03 for Ta, 3.63 for Mo and −2.58 for O. A line's dipole needn't follow from the mean Born charges, since their principal values run from −4.44 to −1.51 for O."]}, "run_times": {"this_property": ["r²SCAN+U finite-difference Γ-point phonons with their ground state (40 atoms, 36 k-points, spin-polarised): 56 min on 16 vCPUs (Intel Xeon).", "r²SCAN+U single point with Berry-phase polarisation, 35 runs (40 atoms, 72 k-points, spin-polarised): 61 s to 3.2 min each on 16 vCPUs, summing to 82 min.", "HSE06 single point (40 atoms, 12 k-points, spin-polarised): 3.6 min on 16 vCPUs (Intel Xeon).", "HSE06 DFPT permittivity and Born charges with their ground state (40 atoms, 12 k-points, spin-polarised): 61 min on 32 vCPUs (Intel Xeon).", "PBEsol+U single point (40 atoms, 24 k-points, spin-polarised): 36 s on 4 vCPUs (Intel Xeon).", "PBEsol+U single point (40 atoms, 105 k-points, spin-polarised): 32 s on 16 vCPUs (Intel Xeon).", "PBEsol+U single point with band energies, 2 runs (40 atoms, 105 k-points, spin-polarised): 2.1 min (bands at 73 k-points) and 2.2 min (bands at 35 k-points) on 16 vCPUs (Intel Xeon).", "PBEsol+U DFPT permittivity and Born charges with their ground state (40 atoms, 12 k-points, spin-polarised): 5.7 min on 16 vCPUs (Intel Xeon).", "PBEsol+U DFPT permittivity and Born charges with their ground state (40 atoms, 36 k-points, further k-points of its own for the field's response, spin-polarised): 5.0 min on 16 vCPUs (Intel Xeon).", "Together these used 75 vCPU-hours."]}}